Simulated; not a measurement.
{"formula": "NaLiPaCl6", "space_group": "P-31c", "property": "relaxed structure and formation energy", "method": {"name": "r²SCAN+rVV10", "program": "dft", "known_error": "On compounds of Pa to Cm in our tests, with or without rVV10, it missed over 50 measured formation enthalpies by 0.07 to 0.08 eV per atom and 147 volumes by 2.2% on average. Its competing phases and elements may have used any of our builds. Put on one zero, their energies agreed within 0.13 meV per atom in nine of ten, but about one magnetic run in fifty ended in another state."}, "notes": ["A learned potential took the relaxation's first steps, and DFT finished it. No distortion of lower symmetry was looked for, except any that an order of spins or orbitals brings, so the crystal may be unstable against one.", "The values with spin–orbit coupling rest on a further run, with no atom moved and the spins started along c. All the others leave it out. With Pa to Cm we haven't tested the coupling's effect on the formation energy against measurement, and it can differ much between functionals and between programs.", "The hull is built from a list of measured and predicted phases of these elements, in the same method. Most of those were relaxed by a learned potential and then loosely by DFT, which in a few left the potential's cell as it was.", "In our tests the cohesive energies of Th to Cm missed by up to 1 eV per atom.", "The formation energy is relative to bcc Na, bcc Li, tetragonal Pa and Cl₂ molecules.", "Our list of phases has no other structure of this formula, so none was compared.", "Few compounds of Pa have been made, so a missing competing phase is likelier than usual.", "A partly filled 5f shell has several states in r²SCAN, and a calculation can end in one that is up to 0.1 eV per atom above the lowest, with another gap and another ranking of the magnetic orders.", "The moments on protactinium are the spins alone, without the orbital moment, which opposes the spin and is usually as large or larger. The real moments on protactinium, and their order, may be quite different, or they may vanish.", "Protactinium has no stable isotope, so this crystal is radioactive.", "With spin–orbit coupling a gap in r²SCAN+rVV10 is usually too narrow, so it needn't be nearer the real one than the gap without.", "r²SCAN+rVV10 can choose the wrong magnetic order, or give one to a crystal that really has none."], "caution": "Some of these results are doubtful; see the notes after them.", "structure": {"cell": {"a": 6.614, "c": 12.173}, "sites": [["Na", "2b", 0, 0, 0], ["Li", "2c", "1/3", "2/3", 0.25], ["Pa", "2d", "2/3", "1/3", 0.25], ["Cl", "12i", 0.0098, 0.3543, 0.1289]], "relaxed_in": "r²SCAN+rVV10", "before_relaxation": {"source": "a calculated one from the Alexandria database", "space_group": "P-31c", "cell": {"a": 6.736, "c": 12.709}, "sites": [["Na", "2b", 0, 0, 0], ["Li", "2c", "1/3", "2/3", 0.25], ["Pa", "2d", "2/3", "1/3", 0.25], ["Cl", "12i", 0.0042, 0.3542, 0.1332]]}}, "values": {"formation_energy_eV_per_atom": -2.226, "energy_above_hull_meV_per_atom": 0, "cohesive_energy_eV_per_atom": 4.17, "band_gap_eV": 1.33, "gap_is_direct": true, "least_direct_gap_eV": 1.33, "density_g_per_cm3": 3.41, "volume_Å3_per_atom": 25.62, "magnetic_order": "ferromagnetic", "kind_of_order_is_decided_in_this_method": false, "net_moment_μB_per_formula_unit": 1.0, "formation_energy_with_spin_orbit_eV_per_atom": -2.225, "band_gap_with_spin_orbit_eV": 1.08, "dimensions_of_bonding": 3, "is_polar": false, "nearest_neighbours_Å": {"Li–Cl": 2.57, "Pa–Cl": 2.65, "Na–Cl": 2.79}, "neighbours": {"Na": "6 Cl at 2.79 Å [NaCl₆ octahedron]", "Li": "6 Cl at 2.57 Å [LiCl₆ octahedron]", "Pa": "6 Cl at 2.65 Å [PaCl₆ octahedron, angles 84 to 92°]", "Cl": "1 Li at 2.57 Å, 1 Pa at 2.65 Å and 1 Na at 2.79 Å"}, "shortest_distances_of_other_pairs_Å": {"Li–Pa": 3.82}, "lowest_mixture_of_other_formulas": [{"formula": "Na2PaCl6", "space_group": "P4_2/mnm", "share_of_atoms": 0.5, "formation_energy_eV_per_atom": -2.232, "structure_is_from": "OQMD"}, {"formula": "PaCl4", "space_group": "I4_1/amd", "share_of_atoms": 0.278, "formation_energy_eV_per_atom": -2.295, "structure_is_from": "the Materials Project"}, {"formula": "LiCl", "space_group": "Fm-3m", "share_of_atoms": 0.222, "formation_energy_eV_per_atom": -2.126, "structure_is_from": "the Materials Project"}], "energy_above_that_mixture_meV_per_atom": -1}, "notes_on_the_results": {"notes": ["The lowest orders that were compared lie within 1 meV per magnetic atom of each other, so in this method the crystal would order only below about 10 K, if at all, unless other pairs of spins couple more strongly.", "Through its 6 Cl, Na shares corners with 6 Li and 6 Pa. Through its 6 Cl, Li shares edges with 3 Pa, and corners with 6 Na. Through its 6 Cl, Pa shares edges with 3 Li, and corners with 6 Na.", "The relaxed crystal is itself among the listed phases, one from Alexandria.", "The magnetic order is undecided, since the lowest states are too close to rank with confidence.", "The band gap is direct, at M. Both edges of the gap belong to the majority spin. r²SCAN puts the filled 5f levels of protactinium too high and the empty ones too low, so the real gap may be much wider than r²SCAN's, as it was by 1.5 to 2 eV in our tests of three dioxides."]}, "run_times": {"relaxation_and_ground_state": ["The learned potential PET-MAD, first guess at the structure, which DFT may not use (18 atoms): 11 s on 4 vCPUs (AMD EPYC).", "r²SCAN+rVV10 single point, 4 runs (18 atoms, 32 k-points): from 10 s (light settings) to 18 s (spin-polarised) on 4 vCPUs (AMD EPYC), summing to 58 s.", "r²SCAN+rVV10 single point, 6 runs (spin-polarised): from 9 s to 16 s (both of those: 36 atoms, 16 k-points, light settings) on 16 vCPUs (AMD EPYC), summing to 77 s.", "r²SCAN+rVV10 relaxation (18 atoms, 32 k-points, spin-polarised, 5 steps): 13 s on 16 vCPUs (AMD EPYC).", "r²SCAN+rVV10 single point with band energies, 3 runs (18 atoms, spin-polarised): from 8 s (18 k-points, bands at 12 k-points) to 15 s (108 k-points, bands at 30 k-points) on 16 vCPUs (AMD EPYC), summing to 36 s.", "r²SCAN+rVV10+SOC single point with band energies, 2 runs (18 atoms, 18 k-points): 19 s (with a search for the band edges over many further k-points) and 20 s (bands at 12 k-points) on 16 vCPUs (AMD EPYC).", "Together these used 49 vCPU-minutes."]}}